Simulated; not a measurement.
{"formula": "NiMnS4", "space_group": "C2/m", "property": "magnetic ground state among collinear orders", "method": {"name": "r²SCAN+rVV10", "program": "dft", "known_error": "On metals of V to Ni other than oxides and halides in our tests, it told rightly whether a magnet has a net moment or is an antiferromagnet in 82 of 96, made strong magnets' net moments 14% too large on average, and gave moments to 13 of 22 that have no magnetic order. Its competing phases and elements may have used any of our builds. Put on one zero, their energies agreed within 0.13 meV per atom in nine of ten, but about one magnetic run in fifty ended in another state."}, "notes": ["The moments are spins alone, and a site's is that within a sphere whose radius is about 0.4 of its atom's shortest bond.", "A label such as S1 counts that element's sites, in the structure's order.", "Plain r²SCAN's moments in the antiferromagnetic metals that we tested were about right where the measured ones are large, but 1 to 2 μB too high where those are about 2 μB or less. Plain r²SCAN also gives moments, small or large, to many metals that have no magnetic order.", "Without a U, r²SCAN+rVV10 can turn an insulating sulfide or selenide with moments into a metal, as r²SCAN did GaV₄S₈ in our tests, though most such metals had no gap in HSE06 either."], "caution": "Some of these results are doubtful; see the notes after them.", "values": {"magnetic_order": "antiferromagnetic", "kind_of_order_is_decided_in_this_method": true, "net_moment_μB_per_formula_unit": 0.0, "site_moments_μB": {"Mn": [2.9, -2.9], "S1": [0.08, -0.08], "S2": [0.07, -0.07]}, "list_of_orders": [{"order": "the ground state's order (spins opposed in none of the Mn–Mn pairs at 3.35 Å, all at 5.79 Å, all at 6.26 Å and none at 6.30 Å)", "energy_meV_per_magnetic_atom": -18.4}, {"order": "spins opposed in none of the Mn–Mn pairs at 3.35 Å, all at 5.79 Å, none at 6.26 Å and all at 6.30 Å", "energy_meV_per_magnetic_atom": -18.1}, {"order": "spins opposed in half of the Mn–Mn pairs at 3.35 Å, none at 5.79 Å, 1/4 at 6.26 Å and 1/4 at 6.30 Å", "energy_meV_per_magnetic_atom": -5.7}, {"order": "parallel spins", "energy_meV_per_magnetic_atom": 0}, {"order": "spins opposed in all of the Mn–Mn pairs at 3.35 Å, none at 5.79 Å, half at 6.26 Å and half at 6.30 Å", "energy_meV_per_magnetic_atom": 6.1}]}, "structure": {"cell": {"a": 12.15, "b": 3.341, "c": 5.774, "beta": 118.06}, "sites": [["Ni", "2a", 0, 0, 0], ["Mn", "2d", 0, 0.5, 0.5], ["S", "4i", 0.1179, 0, 0.4439], ["S", "4i", 0.3854, 0, 0.0459]], "relaxed_in": "r²SCAN+rVV10", "starting_structure": "a calculated one from the Alexandria database"}, "ground_state": {"method": "r²SCAN+rVV10", "program": "dft", "energy_above_hull_meV_per_atom": 85}, "notes_on_the_results": {"notes": ["By their coarse meshes of k-points, the list's energies can be several meV off.", "Spins are parallel out to 3.34 Å, and opposed in all of the Mn–Mn pairs at 5.77 Å and in all at 6.30 Å.", "This is the lowest state found from 17 collinear starts. The list's distances and energies, per Mn, are from rougher runs with fewer k-points, on the structure relaxed from parallel spins. With the two compared states relaxed and with the full k-points, this state lies 20 meV per Mn below parallel spins. The list leaves out further states, from +7.4 up."]}}